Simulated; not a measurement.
{"formula": "Ca2PtIn6", "space_group": "P-3m1", "property": "orbital make-up of the electronic states", "method": {"name": "r²SCAN, with Löwdin's projections of the states", "program": "our DFT code", "known_error": "In our tests on 61 crystals, our DFT code and VASP agreed within 0.05 eV on a centre and 1 point on a share nine times in ten, but another choice of orbitals often changes a share by 10 to 60% of itself, and typically moves a centre by 0.1 eV, or by 0.3 for an early metal's d and 0.7 for a metal's p."}, "notes": ["Our DFT code projects the states on free atoms' orbitals, made orthogonal by Löwdin's method, and our own script averages over energy, so counts and shares are approximate.", "A shell's centre is the mean energy of the middle 80% of its filled states, over all its element's atoms, and its marks are the means around their 10% and 90% points. Its count includes its share of the bonds, so a formally empty shell has one too.", "Energies are from the Fermi level, and states are counted down to −12 eV, or −17 for In 5s and In 5p. A shell may have gaps between its marks, so its centre is a mean and needn't be a level. Weight in a distant band can pull a mark far out, and the centre too.", "Densities of states are of both spins, and are converged to about 5%, except beside narrow peaks and in dips. Those at the Fermi level are averaged over about 0.1 eV, so beside a steep edge they take in its tail.", "The rest of the states lies in shells that aren't named, such as most elements' outer s, or in no orbital, as between the atoms. Most metals' empty p shells aren't projected on, so their neighbours' counts and shares take in part of that weight.", "The empty d shell of Ca is projected on for the shares, and not for the counts.", "The d shell of Ca is wide enough to take in part of the neighbours' states, so its weight at the Fermi level can be too high.", "These states are calculated without spin–orbit coupling, which would split In 5p and Pt 5d."], "values": {"filled_shells": {"Pt 5d": {"electrons_per_atom": 9.1, "centre_eV": -3.28, "lower_mark_eV": -4.6, "upper_mark_eV": -1.8}, "In 5s": {"electrons_per_atom": 1.2, "centre_eV": -5.53, "lower_mark_eV": -8.7, "upper_mark_eV": -1.6}, "In 5p": {"electrons_per_atom": 2.3, "centre_eV": -2.99, "lower_mark_eV": -7.2, "upper_mark_eV": -0.5}}, "states_at_the_fermi_level_per_eV_per_atom": 0.43, "mean_states_per_eV_per_atom_in_ranges_from_the_fermi_level": {"−1.5 to 0 eV": 0.45, "−0.3 to 0 eV": 0.46, "0 to 0.3 eV": 0.46, "0 to 1.5 eV": 0.38}, "shares_at_the_fermi_level_percent": {"In 5p": 55, "Ca 3d": 20, "In 5s": 12, "Pt 5d": 8, "the rest": 5}, "states_at_the_fermi_level_per_eV_per_atom_of_its_element": {"Ca 3d": 0.39, "Pt 5d": 0.3, "In 5s": 0.077, "In 5p": 0.35}}, "structure": {"cell": {"a": 6.339, "c": 6.413}, "sites": [["Ca", "2d", "1/3", "2/3", 0.1361], ["Pt", "1a", 0, 0, 0], ["In", "6i", 0.172, 0.828, 0.6874]], "relaxed_in": "r²SCAN", "starting_structure": "a calculated one from the Alexandria database"}, "ground_state": {"method": "r²SCAN", "program": "our DFT code", "energy_above_hull_meV_per_atom": 104, "magnetic_order": "none"}, "notes_on_the_results": {"notes": ["Within 1.5 eV of the Fermi level the density of states, per eV and atom and averaged over about 0.1 eV, is highest (0.52) at −1.15 eV. Within 1.5 eV of the Fermi level it is lowest (0.28) at +1.10 eV."]}, "run_times": {"this_property": ["Our DFT code, r²SCAN single point with density of states, 2 runs (9 atoms, 294 k-points, 1,440-point k-mesh for the density of states): 19 to 21 s each on 16 vCPUs (AMD EPYC).", "Of these, the runs added for the analysis of the shells (methods run: r²SCAN) used 5.6 vCPU-minutes.", "Of these, the runs added for the analysis of the Fermi level (methods run: r²SCAN) used 5.1 vCPU-minutes.", "A calculation may also rest on runs that weren't added for it."]}}